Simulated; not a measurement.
{"formula": "UB2", "space_group": "P6/mmm", "property": "relaxed structure and ground state", "method": {"name": "r²SCAN0", "program": "dft", "in_general": "The crystal is relaxed with density functional theory in a plane-wave PAW code, using r²SCAN0, a hybrid of r²SCAN with a quarter of exact exchange, with spin. DFT starts from a learned potential's guess (PET-MAD or PET-OMat) where that lies near the starting structure, and from the starting structure too where the guess goes far. A few collinear magnetic orders are tried wherever a moment survives, and the relaxation keeps the starting symmetry unless such an order lowers it. All this is at 0 K, for perfectly ordered crystals, without zero-point energy, spin–orbit coupling, a Hubbard U or long-range dispersion forces. Here r²SCAN relaxes each crystal first and searches its magnetic orders. r²SCAN0 then relaxes it again on a coarser k-mesh, and its energy is corrected to the usual mesh by the change that r²SCAN shows between the two. In HSE06, where we tested it, that leaves an error of about 2 meV per atom in an insulator, and up to 20 in a metal. Where both functionals give a crystal no moments and a gap of over 0.15 eV, and r²SCAN shows that the coarser mesh displaces its structure, that is corrected in the same way.", "caveats": ["Elemental U has several states of the f electrons in r²SCAN0, and we haven't checked that the lowest is found. So a formation energy is less sure than usual.", "The moments on uranium are the spins alone, without the orbital moment, which opposes the spin and is usually as large or larger. The real moments on uranium, and their order, may be quite different, and in many such metals they vanish."]}, "notes": ["The moments on uranium are the spins alone, without the orbital moment, which opposes the spin and is usually as large or larger. The real moments on uranium, and their order, may be quite different, and in many such metals they vanish.", "Uranium has no stable isotope, so this crystal is radioactive.", "r²SCAN0 began from r²SCAN's result, and ran on a coarser k-mesh. Its energy is corrected to the usual mesh by the change that r²SCAN shows between the two, which in a metal leaves it uncertain by 5 to 20 meV per atom.", "Elemental U has several states of the f electrons in r²SCAN0, and we haven't checked that the lowest is found. So a formation energy is less sure than usual."], "values": {"volume_Å3_per_atom": 11.32, "density_g_per_cm3": 12.69, "formation_energy_eV_per_atom": -0.787, "band_gap_eV": 0.0, "magnetic_order": "ferromagnetic", "net_spin_moment_μB_per_formula_unit": 1.58, "largest_atomic_spin_moment_μB": 1.34}, "structure": {"cell": {"a": 3.126, "c": 4.012}, "sites": [["U", "1a", 0, 0, 0], ["B", "2d", "1/3", "2/3", 0.5]], "relaxed_in": "r²SCAN0", "starting_structure": "a measured one from the Crystallography Open Database", "before_relaxation": {"space_group": "P6/mmm", "cell": {"a": 3.13, "c": 3.989}, "sites": [["U", "1a", 0, 0, 0], ["B", "2d", "1/3", "2/3", 0.5]]}}, "measured": ["Measured at an unlisted temperature: a = 3.130 Å and c = 3.989 Å (Toth et al., Monatshefte für Chemie - Chemical Monthly, 1961; COD 1510847). The relaxed volume is 0.3% larger."], "notes_on_the_results": {"notes": ["Relaxed UB₂: space group P6/mmm, 3 atoms in the primitive cell, 11.32 Å³ per atom, 12.69 g/cm³", "Neighbours: U has 12 B at 2.70 Å and 6 U at 3.13 Å. B has 3 B at 1.81 Å and 6 U at 2.70 Å.", "Formation energy: −0.787 eV per atom, from α-U (space group Cmcm) and α-rhombohedral B (space group R-3m).", "Magnetism: undecided, since r²SCAN0 can't rank its best parallel and opposed orders. The results here are for the one that is ferromagnetic, with a net moment of 1.58 μB per formula unit (μ₀M = 0.541 T). The moments within atomic spheres, whose radii are about 0.4 of each atom's shortest bond and so grow with it, are U 1.34 μB. r²SCAN searched the magnetic orders from nine collinear starts, and its best with opposed spins was then relaxed in r²SCAN0 too. In r²SCAN0 that lies 31 meV per U above parallel spins, give or take 60 on these k-meshes, which is too little to rank them. In r²SCAN itself, the best order with opposed spins lies 2.4 meV per U above parallel spins.", "r²SCAN had relaxed the crystal to 11.14 Å³ per atom.", "Band gap (r²SCAN0): none, so it is a metal."]}, "run_times": {"this_calculation": ["r²SCAN single point, 16 runs: from 3 s (3 atoms, 1,296 k-points, light settings) to 44 s (12 atoms, 324 k-points, spin-polarised, light settings) on 4 vCPUs (AMD EPYC), summing to 3.6 min.", "r²SCAN single point, 4 runs (spin-polarised): from 8 s (6 atoms, 3,872 k-points) to 28 s (12 atoms, 648 k-points) on 16 vCPUs (AMD EPYC), summing to 59 s.", "r²SCAN relaxation (3 atoms, 1,296 k-points, spin-polarised, 6 steps): 28 s on 4 vCPUs (AMD EPYC).", "r²SCAN relaxation, 4 runs (spin-polarised, 5 steps): from 28 s (3 atoms, 7,744 k-points) to 75 s (12 atoms, 648 k-points) on 16 vCPUs (AMD EPYC), summing to 3.4 min.", "r²SCAN0 single point, 5 runs (spin-polarised): from 53 s to 15 min (both of those: 3 atoms, 800 k-points) on 16 vCPUs, summing to 29 min.", "PBEsol+U single point, 13 runs (spin-polarised): from 3 s (3 atoms, 100 k-points) to 11 s (6 atoms, 50 k-points) on 4 vCPUs (AMD EPYC), summing to 66 s.", "PBEsol+U search for the lowest filling of the orbitals, 2 runs (spin-polarised, light settings): 24 s (6 atoms, 50 k-points) and 28 s (3 atoms, 100 k-points) on 4 vCPUs (AMD EPYC).", "r²SCAN0 relaxation, 3 runs (spin-polarised): from 4.3 min (3 atoms, 800 k-points, 8 steps) to 5.6 min (6 atoms, 400 k-points, 6 steps) on 16 vCPUs, summing to 15 min.", "Together these used 13 vCPU-hours."]}}